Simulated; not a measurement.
{"formula": "LaTiNbIr2", "space_group": "I-4m2", "property": "electric field gradients and quadrupole couplings", "method": {"name": "r²SCAN", "program": "dft", "known_error": "These runs use's own PAW data, which differ from the ground state's."}, "notes": ["The gradients are for atoms at rest. Vzz is the tensor's principal value of largest size. A coupling is the size of eQVzz/h, for the isotope's tabulated quadrupole moment Q (Stone, IAEA, INDC(NDS)-0833, 2021).", "Spin–orbit coupling is left out, which can move the gradients at and beside Ir. In our tests it moved some heavy elements' by next to nothing, and Bi's in Bi₂Se₃ by over half."], "caution": "Some of these results are doubtful; see the notes after them.", "structure": {"cell": {"a": 4.409, "c": 10.61}, "sites": [["La", "2a", 0, 0, 0], ["Ti", "2c", 0, 0.5, 0.25], ["Nb", "2d", 0, 0.5, 0.75], ["Ir", "4e", 0, 0, 0.3742]], "relaxed_in": "r²SCAN", "starting_structure": "a calculated one from the Alexandria database"}, "values": {"sites": {"La": {"Vzz_1e21_V_per_m2": 7.92, "asymmetry": 0.0, "isotope": "139La", "quadrupole_coupling_size_MHz": 39.5, "highest_NQR_line_MHz": 8.46}, "Ti": {"Vzz_1e21_V_per_m2": 4.74, "asymmetry": 0.0, "isotope": "49Ti", "quadrupole_coupling_size_MHz": 28.3, "highest_NQR_line_MHz": 6.06}, "Nb": {"Vzz_1e21_V_per_m2": 8.58, "asymmetry": 0.0, "isotope": "93Nb", "quadrupole_coupling_size_MHz": 66.4, "highest_NQR_line_MHz": 11.1}, "Ir": {"Vzz_1e21_V_per_m2": -25.2, "asymmetry": 0.15, "Vzz_axis": "along c (towards a neighbouring Ir)", "isotope": "191Ir", "quadrupole_coupling_size_MHz": 498, "highest_NQR_line_MHz": 250}}}, "ground_state": {"method": "r²SCAN", "program": "dft", "energy_above_hull_meV_per_atom": 0, "magnetic_order": "none"}, "notes_on_the_results": {"notes": ["By Löwdin's projections in the DFT code, Ir's d orbitals hold 7.94 electrons, and dxy + dx²−y² − (dxz + dyz)/2 − dz² is −0.01, with z along the axis of Vzz. These counts move charge from anions to cations, so they compare only between sites with like neighbours, and to about 0.03 electron. A positive imbalance makes Vzz more positive, but uneven p orbitals, which aren't counted, often outweigh it.", "The gradient at Ir is less sure than the known error says.", "At La, Ti and Nb, a coarser mesh of k-points may change the gradient by up to a quarter, or by 0.04 × 10²¹ V/m² where it is small."]}, "run_times": {"this_property": ["r²SCAN single point with electric field gradients (5 atoms, 4,000 k-points): 46 s on 4 vCPUs (Intel Xeon).", "r²SCAN single point with electric field gradients on a coarser k-mesh as a check (5 atoms, 1,944 k-points): 53 s on 4 vCPUs (Intel Xeon).", "r²SCAN single point (5 atoms, 864 k-points): 25 s on 4 vCPUs (AMD EPYC).", "Together these used 8.3 vCPU-minutes."]}}